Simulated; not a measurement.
{"series": "Light impurities in TiSi₂, between the sites", "what_changes": "the guest", "about": "These values are gathered from the members' own records, and the series may have further members that aren't given here. A pair of members is compared in the methods that have both. The methods disagree on it if two put it in opposite orders, each by more than any stated margin, and it's otherwise too close to tell if one is within that margin. Signs are counted likewise. A percentage is null where the mean size is within the margin. Agreement between methods doesn't show that they're right.", "quantities": [{"quantity": "the static solution energy from the guest's element, in eV", "methods_and_checks": ["Calculated in VASP, in an ideal crystal, at r²SCAN's structures, which began from learned potentials' searches. The other methods are single points. We found no sound measurement for this sort of guest and host, so these values are unchecked."], "members": [{"member": "H", "note": "The guest's element is taken as H₂ gas.", "r²SCAN": 0.54, "r²SCAN+rVV10": 0.51, "PBEsol": 0.32, "RPBE": 0.66}, {"member": "He", "note": "The guest's element is taken as He gas.", "r²SCAN": 3.94, "r²SCAN+rVV10": 3.97, "PBEsol": 3.81, "RPBE": 4.04}, {"member": "B", "note": "The guest's element is taken as α-rhombohedral B.", "r²SCAN": 0.62, "r²SCAN+rVV10": 0.62, "PBEsol": 0.62, "RPBE": 0.67}, {"member": "C", "note": "The guest's element is taken as diamond, which is not its standard state.", "r²SCAN": 1.97, "r²SCAN+rVV10": 1.98, "PBEsol": 1.91, "RPBE": 1.97}, {"member": "N", "note": "The guest's element is taken as N₂ gas.", "r²SCAN": 0.57, "r²SCAN+rVV10": 0.47, "PBEsol": 0.49, "RPBE": 1.04}, {"member": "O", "note": "The guest's element is taken as O₂ gas.", "r²SCAN": -1.05, "r²SCAN+rVV10": -1.14, "PBEsol": -1.04, "RPBE": -0.53}, {"member": "F", "note": "The guest's element is taken as F₂ gas.", "r²SCAN": -0.17, "r²SCAN+rVV10": -0.22, "PBEsol": 0.1, "RPBE": 0.35}, {"member": "P", "note": "The guest's element is taken as P₂ gas, which is not its standard state. In its lowest form the guest has taken a host atom's site, and pushed that atom out. In the lowest interstitial at least one of the host's atoms has left its own site, which may take a high barrier. The values assume that such an atom stays near, though it may go off altogether and leave the guest with a vacancy. By the quicker settings, the guest in the undisturbed crystal lies about 0.3 eV higher, and would have a higher solution energy, a stronger binding to vacancies and perhaps a lower barrier, by up to that much. Its own record lists a doubt.", "r²SCAN": 1.05, "r²SCAN+rVV10": 0.9, "PBEsol": 0.9, "RPBE": 1.43}, {"member": "S", "note": "The guest's element is taken as S₂ gas, which is not its standard state. In its lowest form the guest has taken a host atom's site, and pushed that atom out. In the lowest interstitial at least one of the host's atoms has left its own site, which may take a high barrier. The values assume that such an atom stays near, though it may go off altogether and leave the guest with a vacancy. Its own record lists a doubt.", "r²SCAN": 1.63, "r²SCAN+rVV10": 1.48, "PBEsol": 1.49, "RPBE": 2.02}, {"member": "Cl", "note": "The guest's element is taken as Cl₂ gas. In its lowest form the guest has taken a host atom's site, and pushed that atom out.", "r²SCAN": 3.38, "r²SCAN+rVV10": 3.27, "PBEsol": 3.53, "RPBE": 3.84}, {"member": "Ar", "note": "The guest's element is taken as Ar gas. In its lowest form the guest has taken a host atom's site, and pushed that atom out. Its own record lists a doubt.", "r²SCAN": 8.43, "r²SCAN+rVV10": 8.36, "PBEsol": 8.56, "RPBE": 8.74}, {"member": "Br", "note": "The guest's element is taken as Br₂ gas, which is not its standard state. In its lowest form the guest has taken a host atom's site, and pushed that atom out.", "r²SCAN": 3.94, "r²SCAN+rVV10": 3.79, "PBEsol": 3.86, "RPBE": 4.32}, {"member": "I", "note": "The guest's element is taken as I₂ gas, which is not its standard state. In its lowest form the guest has taken a host atom's site, and pushed that atom out. Its own record lists a doubt.", "r²SCAN": 4.83, "r²SCAN+rVV10": 4.61, "PBEsol": 4.46, "RPBE": 5.05}], "agreement": {"margin": 0.03, "all methods": {"on_each_member's_sign": {"agree": 12, "disagree": 1}, "on_each_pair's_order": {"agree": 73, "disagree": 4, "too_close_to_tell": 1}}, "r²SCAN+rVV10 against r²SCAN": {"on_each_member's_sign": {"agree": 13, "disagree": 0}, "on_each_pair's_order": {"agree": 76, "disagree": 0, "too_close_to_tell": 2}, "mean_difference": -0.0831, "mean_absolute_difference_as_percent_of_the_mean_size": 3.6, "mean_absolute_difference_in_changes_between_members_as_percent_of_their_mean_size": 3.0}, "PBEsol against r²SCAN": {"on_each_member's_sign": {"agree": 12, "disagree": 1}, "on_each_pair's_order": {"agree": 76, "disagree": 0, "too_close_to_tell": 2}, "mean_difference": -0.0515, "mean_absolute_difference_as_percent_of_the_mean_size": 5.6, "mean_absolute_difference_in_changes_between_members_as_percent_of_their_mean_size": 6.7}, "RPBE against r²SCAN": {"on_each_member's_sign": {"agree": 12, "disagree": 1}, "on_each_pair's_order": {"agree": 73, "disagree": 2, "too_close_to_tell": 3}, "mean_difference": 0.302, "mean_absolute_difference_as_percent_of_the_mean_size": 12.2, "mean_absolute_difference_in_changes_between_members_as_percent_of_their_mean_size": 7.5}}}, {"quantity": "the static migration barrier in the easiest direction, in eV", "methods_and_checks": [{"for": ["H"], "about": "Calculated in VASP, in an ideal crystal, at r²SCAN's structures, which began from learned potentials' searches. The other methods are single points. A check against measurements of hydrogen in compounds had too few cases for a verdict."}, {"for": ["He", "F", "P", "S", "Cl", "Ar", "Br", "I"], "about": "Calculated in VASP, in an ideal crystal, at r²SCAN's structures, which began from learned potentials' searches. The other methods are single points. We found no sound measurement for this sort of guest and host, so these values are unchecked."}, {"for": ["B", "C", "N", "O"], "about": "Calculated in VASP, in an ideal crystal, at r²SCAN's structures, which began from learned potentials' searches. The other methods are single points. A check against measurements of B, C, N or O in compounds had too few cases for a verdict."}], "members": [{"member": "H", "r²SCAN": 0.39, "r²SCAN+rVV10": 0.39, "PBEsol": 0.44, "RPBE": 0.38}, {"member": "He", "note": "With vacancies in equilibrium, r²SCAN has at most about 10^-2 of the guests as interstitials at 400 °C.", "r²SCAN": 0.25, "r²SCAN+rVV10": 0.27, "PBEsol": 0.24, "RPBE": 0.22}, {"member": "B", "r²SCAN": 1.7, "r²SCAN+rVV10": 1.73, "PBEsol": 1.78, "RPBE": 1.61}, {"member": "C", "note": "Its own record lists a doubt.", "r²SCAN": 1.02, "r²SCAN+rVV10": 1.04, "PBEsol": 1.05, "RPBE": 0.9}, {"member": "N", "r²SCAN": 1.02, "r²SCAN+rVV10": 1.01, "PBEsol": 0.85, "RPBE": 0.85}, {"member": "O", "note": "Its own record lists a doubt.", "r²SCAN": 0.48, "r²SCAN+rVV10": 0.48, "PBEsol": 0.42, "RPBE": 0.37}, {"member": "F", "note": "With vacancies in equilibrium, r²SCAN has at most about 10^-4 of the guests as interstitials at 400 °C.", "r²SCAN": 0.33, "r²SCAN+rVV10": 0.33, "PBEsol": 0.29, "RPBE": 0.27}, {"member": "P", "note": "In its lowest form the guest has taken a host atom's site, and pushed that atom out. In the lowest interstitial at least one of the host's atoms has left its own site, which may take a high barrier. The values assume that such an atom stays near, though it may go off altogether and leave the guest with a vacancy. By the quicker settings, the guest in the undisturbed crystal lies about 0.3 eV higher, and would have a higher solution energy, a stronger binding to vacancies and perhaps a lower barrier, by up to that much. With vacancies in equilibrium, r²SCAN has at most about 10^-18 of the guests as interstitials at 400 °C. Its own record lists a doubt.", "r²SCAN": 0.45, "r²SCAN+rVV10": 0.46, "PBEsol": 0.39, "RPBE": 0.37}, {"member": "S", "note": "In its lowest form the guest has taken a host atom's site, and pushed that atom out. In the lowest interstitial at least one of the host's atoms has left its own site, which may take a high barrier. The values assume that such an atom stays near, though it may go off altogether and leave the guest with a vacancy. With vacancies in equilibrium, r²SCAN has at most about 10^-18 of the guests as interstitials at 400 °C. Its own record lists a doubt.", "r²SCAN": 1.27, "r²SCAN+rVV10": 1.27, "PBEsol": 1.02, "RPBE": 1.1}, {"member": "Cl", "note": "In its lowest form the guest has taken a host atom's site, and pushed that atom out. With vacancies in equilibrium, r²SCAN has at most about 10^-18 of the guests as interstitials at 400 °C.", "r²SCAN": 1.29, "r²SCAN+rVV10": 1.28, "PBEsol": 0.99, "RPBE": 1.02}, {"member": "Ar", "note": "In its lowest form the guest has taken a host atom's site, and pushed that atom out. With vacancies in equilibrium, r²SCAN has at most about 10^-16 of the guests as interstitials at 400 °C. Its own record lists a doubt.", "r²SCAN": 1.03, "r²SCAN+rVV10": 1.03, "PBEsol": 0.85, "RPBE": 0.88}, {"member": "Br", "note": "In its lowest form the guest has taken a host atom's site, and pushed that atom out. With vacancies in equilibrium, r²SCAN has at most about 10^-17 of the guests as interstitials at 400 °C. Its own record lists a doubt.", "r²SCAN": 2.38, "r²SCAN+rVV10": 2.4, "PBEsol": 2.18, "RPBE": 2.07}, {"member": "I", "note": "In its lowest form the guest has taken a host atom's site, and pushed that atom out. With vacancies in equilibrium, r²SCAN has at most about 10^-16 of the guests as interstitials at 400 °C. Its own record lists a doubt.", "r²SCAN": 2.98, "r²SCAN+rVV10": 3.02, "PBEsol": 2.94, "RPBE": 2.72}], "agreement": {"margin": 0.03, "all methods": {"on_each_member's_sign": {"agree": 13, "disagree": 0}, "on_each_pair's_order": {"agree": 69, "disagree": 2, "too_close_to_tell": 7}}, "r²SCAN+rVV10 against r²SCAN": {"on_each_member's_sign": {"agree": 13, "disagree": 0}, "on_each_pair's_order": {"agree": 73, "disagree": 0, "too_close_to_tell": 5}, "mean_difference": 0.00923, "mean_absolute_difference_as_percent_of_the_mean_size": 1.1, "mean_absolute_difference_in_changes_between_members_as_percent_of_their_mean_size": 1.9}, "PBEsol against r²SCAN": {"on_each_member's_sign": {"agree": 13, "disagree": 0}, "on_each_pair's_order": {"agree": 69, "disagree": 2, "too_close_to_tell": 7}, "mean_difference": -0.0885, "mean_absolute_difference_as_percent_of_the_mean_size": 10.1, "mean_absolute_difference_in_changes_between_members_as_percent_of_their_mean_size": 15.3}, "RPBE against r²SCAN": {"on_each_member's_sign": {"agree": 13, "disagree": 0}, "on_each_pair's_order": {"agree": 71, "disagree": 0, "too_close_to_tell": 7}, "mean_difference": -0.141, "mean_absolute_difference_as_percent_of_the_mean_size": 12.5, "mean_absolute_difference_in_changes_between_members_as_percent_of_their_mean_size": 11.9}}}, {"quantity": "log₁₀ of a lone interstitial's diffusivity in m²/s, in the fastest direction at 400 °C, by transition-state theory with the guest's own vibrations", "methods_and_checks": [{"for": ["H"], "about": "Calculated in VASP, in an ideal crystal, at r²SCAN's structures, which began from learned potentials' searches. The other methods are single points. A check against measurements of hydrogen in compounds had too few cases for a verdict."}, {"for": ["He", "F", "P", "S", "Cl", "Ar", "Br", "I"], "about": "Calculated in VASP, in an ideal crystal, at r²SCAN's structures, which began from learned potentials' searches. The other methods are single points. We found no sound measurement for this sort of guest and host, so these values are unchecked."}, {"for": ["B", "C", "N", "O"], "about": "Calculated in VASP, in an ideal crystal, at r²SCAN's structures, which began from learned potentials' searches. The other methods are single points. A check against measurements of B, C, N or O in compounds had too few cases for a verdict."}], "members": [{"member": "H", "r²SCAN": -9.4, "r²SCAN+rVV10": -9.4, "PBEsol": -9.6, "RPBE": -9.1}, {"member": "He", "note": "With vacancies in equilibrium, r²SCAN has at most about 10^-2 of the guests as interstitials at 400 °C.", "r²SCAN": -8.2, "r²SCAN+rVV10": -8.3, "PBEsol": -8.1, "RPBE": -8.1}, {"member": "B", "r²SCAN": -18.5, "r²SCAN+rVV10": -18.7, "PBEsol": -19.1, "RPBE": -17.8}, {"member": "C", "note": "Its own record lists a doubt.", "r²SCAN": -14.1, "r²SCAN+rVV10": -14.3, "PBEsol": -14.4, "RPBE": -13.2}, {"member": "N", "r²SCAN": -13.7, "r²SCAN+rVV10": -13.6, "PBEsol": -12.5, "RPBE": -12.5}, {"member": "O", "note": "Its own record lists a doubt.", "r²SCAN": -10.2, "r²SCAN+rVV10": -10.2, "PBEsol": -9.6, "RPBE": -9.3}, {"member": "F", "note": "With vacancies in equilibrium, r²SCAN has at most about 10^-4 of the guests as interstitials at 400 °C.", "r²SCAN": -9.5, "r²SCAN+rVV10": -9.5, "PBEsol": -9.0, "RPBE": -9.0}, {"member": "P", "note": "In its lowest form the guest has taken a host atom's site, and pushed that atom out. In the lowest interstitial at least one of the host's atoms has left its own site, which may take a high barrier. The values assume that such an atom stays near, though it may go off altogether and leave the guest with a vacancy. By the quicker settings, the guest in the undisturbed crystal lies about 0.3 eV higher, and would have a higher solution energy, a stronger binding to vacancies and perhaps a lower barrier, by up to that much. With vacancies in equilibrium, r²SCAN has at most about 10^-18 of the guests as interstitials at 400 °C. Its own record lists a doubt.", "r²SCAN": -11.3, "r²SCAN+rVV10": -11.3, "PBEsol": -10.7, "RPBE": -10.8}, {"member": "S", "note": "In its lowest form the guest has taken a host atom's site, and pushed that atom out. In the lowest interstitial at least one of the host's atoms has left its own site, which may take a high barrier. The values assume that such an atom stays near, though it may go off altogether and leave the guest with a vacancy. With vacancies in equilibrium, r²SCAN has at most about 10^-18 of the guests as interstitials at 400 °C. Its own record lists a doubt.", "r²SCAN": -16.1, "r²SCAN+rVV10": -16.0, "PBEsol": -14.3, "RPBE": -14.8}, {"member": "Cl", "note": "In its lowest form the guest has taken a host atom's site, and pushed that atom out. With vacancies in equilibrium, r²SCAN has at most about 10^-18 of the guests as interstitials at 400 °C.", "r²SCAN": -16.6, "r²SCAN+rVV10": -16.5, "PBEsol": -14.5, "RPBE": -14.8}, {"member": "Ar", "note": "In its lowest form the guest has taken a host atom's site, and pushed that atom out. With vacancies in equilibrium, r²SCAN has at most about 10^-16 of the guests as interstitials at 400 °C. Its own record lists a doubt.", "r²SCAN": -14.9, "r²SCAN+rVV10": -14.9, "PBEsol": -13.7, "RPBE": -13.9}, {"member": "Br", "note": "In its lowest form the guest has taken a host atom's site, and pushed that atom out. With vacancies in equilibrium, r²SCAN has at most about 10^-17 of the guests as interstitials at 400 °C. Its own record lists a doubt.", "r²SCAN": -24.5, "r²SCAN+rVV10": -24.6, "PBEsol": -23.0, "RPBE": -22.2}, {"member": "I", "note": "In its lowest form the guest has taken a host atom's site, and pushed that atom out. With vacancies in equilibrium, r²SCAN has at most about 10^-16 of the guests as interstitials at 400 °C. Its own record lists a doubt.", "r²SCAN": -28.6, "r²SCAN+rVV10": -28.9, "PBEsol": -28.3, "RPBE": -26.7}], "agreement": {"margin": 0.3, "all methods": {"on_each_member's_sign": {"agree": 13, "disagree": 0}, "on_each_pair's_order": {"agree": 71, "disagree": 1, "too_close_to_tell": 6}}, "r²SCAN+rVV10 against r²SCAN": {"on_each_member's_sign": {"agree": 13, "disagree": 0}, "on_each_pair's_order": {"agree": 77, "disagree": 0, "too_close_to_tell": 1}, "mean_difference": -0.0462, "mean_absolute_difference_as_percent_of_the_mean_size": 0.6, "mean_absolute_difference_in_changes_between_members_as_percent_of_their_mean_size": 2.1}, "PBEsol against r²SCAN": {"on_each_member's_sign": {"agree": 13, "disagree": 0}, "on_each_pair's_order": {"agree": 72, "disagree": 1, "too_close_to_tell": 5}, "mean_difference": 0.677, "mean_absolute_difference_as_percent_of_the_mean_size": 5.6, "mean_absolute_difference_in_changes_between_members_as_percent_of_their_mean_size": 14.7}, "RPBE against r²SCAN": {"on_each_member's_sign": {"agree": 13, "disagree": 0}, "on_each_pair's_order": {"agree": 74, "disagree": 0, "too_close_to_tell": 4}, "mean_difference": 1.03, "mean_absolute_difference_as_percent_of_the_mean_size": 6.9, "mean_absolute_difference_in_changes_between_members_as_percent_of_their_mean_size": 11.3}}}]}